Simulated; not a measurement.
{"formula": "BaAcMnS4", "space_group": "Cmcm", "property": "orbital make-up of the electronic states", "method": {"name": "r²SCAN, with Löwdin's projections of the states", "program": "our DFT code", "known_error": "In our tests on 61 crystals, our DFT code and VASP agreed within 0.05 eV on a centre and 1 point on a share nine times in ten, but another choice of orbitals often changes a share by 10 to 60% of itself, and typically moves a centre by 0.1 eV, or by 0.3 for an early metal's d and 0.7 for a metal's p."}, "notes": ["Our DFT code projects the states on free atoms' orbitals, made orthogonal by Löwdin's method, and our own script averages over energy, so counts and shares are approximate.", "A shell's centre is the mean energy of the middle 80% of its filled states, over all its element's atoms, and its marks are the means around their 10% and 90% points. Its count includes its share of the bonds, so a formally empty shell has one too.", "Energies are from the Fermi level, and states are counted down to −12 eV, or −17 for Ba 5p, Ac 6d and S 3p. A shell may have gaps between its marks, so its centre is a mean and needn't be a level. Weight in a distant band can pull a mark far out, and the centre too.", "Densities of states are of both spins, and are converged to about 5%, except beside narrow peaks and in dips. Those at the Fermi level are averaged over about 0.1 eV, so beside a steep edge they take in its tail.", "The rest of the states lies in shells that aren't named, such as most elements' outer s, or in no orbital, as between the atoms. Most metals' empty p shells aren't projected on, so their neighbours' counts and shares take in part of that weight.", "The empty d shell of Ba is projected on for the shares, and not for the counts.", "The d shells of Ba and Ac are wide enough to take in part of the neighbours' states, so their weight in the filled states and at the Fermi level can be too high.", "The f shell of Ac is empty in the free atom, so its count is mixed in from other states, and its weight in the filled states and at the Fermi level depends much on the projection.", "These states are calculated without spin–orbit coupling, which would split Ba 5p.", "The remaining notes are on the crystal's structure and ground state.", "Without a U, r²SCAN can turn an insulating sulfide or selenide with moments into a metal, as r²SCAN did GaV₄S₈ in our tests, though most such metals had no gap in HSE06 either.", "r²SCAN can give a metal moments that are too large, or that the real one lacks, and can choose the wrong order."], "structure": {"cell": {"a": 6.64, "b": 15.494, "c": 6.655}, "sites": [["Ba", "4c", 0, 0.1079, 0.25], ["Mn", "4c", 0, 0.7532, 0.25], ["Ac", "4c", 0, 0.384, 0.25], ["S", "4c", 0, 0.577, 0.25], ["S", "4c", 0, 0.9102, 0.25], ["S", "8d", 0.25, 0.25, 0]], "relaxed_in": "r²SCAN", "starting_structure": "a calculated one from the Alexandria database"}, "values": {"filled_shells": {"Ba 5p": {"electrons_per_atom": 6.0, "centre_eV": -12.52, "lower_mark_eV": -13.4, "upper_mark_eV": -11.5}, "Mn 3d": {"electrons_per_atom": 5.3, "centre_eV": -3.6, "lower_mark_eV": -5.1, "upper_mark_eV": -1.7}, "Ac 6d": {"electrons_per_atom": 1.7, "centre_eV": null, "lower_mark_eV": null, "upper_mark_eV": -1.8}, "Ac 5f": {"electrons_per_atom": 0.4, "centre_eV": -2.64, "lower_mark_eV": -8.0, "upper_mark_eV": -1.2}, "S 3p": {"electrons_per_atom": 4.9, "centre_eV": -2.7, "lower_mark_eV": -5.0, "upper_mark_eV": -1.2}}, "states_at_the_fermi_level_per_eV_per_atom": 0.13, "mean_states_per_eV_per_atom_in_ranges_from_the_fermi_level": {"−1.5 to 0 eV": 0.45, "−0.3 to 0 eV": 0.11, "0 to 0.3 eV": 0.16, "0 to 1.5 eV": 0.17}, "shares_at_the_fermi_level_percent": {"S 3p": 60, "Mn 3d": 29, "Ba 5d": 2, "Ac 6d": 2, "Ac 5f": 1, "the rest": 6}, "states_at_the_fermi_level_per_eV_per_atom_of_its_element": {"Ba 5d": 0.023, "Mn 3d": 0.27, "Ac 6d": 0.018, "Ac 5f": 0.009, "S 3p": 0.14}}, "ground_state": {"method": "r²SCAN", "program": "our DFT code", "energy_above_hull_meV_per_atom": 22, "magnetic_order": "ferromagnetic"}, "notes_on_the_results": {"notes": ["Part of Ac 6d lies far down, among the s bands, which pull its lower mark down to −12.8 eV, and can pull its centre too, which comes out at −4.67 eV, so neither is given as a value.", "Within 1.5 eV of the Fermi level the density of states, per eV and atom and averaged over about 0.1 eV, is highest (1.21) at −1.15 eV. It stays above half of that from −2.93 to −0.98 eV, which reaches beyond those 1.5 eV. Within 1.5 eV of the Fermi level it is lowest (0.077) at +0.95 eV."]}, "run_times": {"this_property": ["Our DFT code, r²SCAN single point with density of states, 2 runs (14 atoms, 6×6×6 k-mesh, 1,210-point k-mesh for the density of states, spin-polarised): 3.0 to 4.3 min each on 16 vCPUs (Intel Xeon).", "Of these, the runs added for the analysis of the shells (methods run: r²SCAN) used 69 vCPU-minutes.", "Of these, the runs added for the analysis of the Fermi level (methods run: r²SCAN) used 48 vCPU-minutes.", "A calculation may also rest on runs that weren't added for it."]}}